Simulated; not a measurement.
{"formula": "Sr2AgZn3", "space_group": "Fmmm", "property": "plasma frequency and Fermi velocity", "method": {"name": "r²SCAN", "program": "The DFT code and BoltzTraP2 26.3.1", "known_error": "In our tests on 28 metals, its plasma frequencies missed the measured ones by 13% in the median and were mostly too high, most of all in the magnets Fe and FeSn, at 1.7 and 2.6 times the measured."}, "notes": ["BoltzTraP2 interpolated the bands from 5792 irreducible k-points. The sums over the Fermi surface are at 300 K, without spin–orbit coupling. The plasma frequency is Drude's, unscreened. All electrons are taken to have one mean free path λ, which isn't calculated. Correlations that make electrons heavier are left out."], "values": {"plasma_frequency_eV": 4.84, "rms_fermi_velocity_1e5_m_per_s": 5.98, "resistivity_times_mean_free_path_1e-16_ohm_m2": 14.0, "lowest_plasma_frequency_eV": 4.25, "highest_plasma_frequency_eV": 5.11, "resistivity_times_mean_free_path_along_best_axis_1e-16_ohm_m2": 12.6, "resistivity_times_mean_free_path_along_worst_axis_1e-16_ohm_m2": 17.1}, "structure": {"cell": {"a": 8.624, "b": 9.087, "c": 15.657}, "sites": [["Sr", "8f", 0.25, 0.25, 0.25], ["Sr", "8g", 0.244, 0, 0], ["Ag", "8i", 0, 0, 0.1673], ["Zn", "8i", 0, 0, 0.3368], ["Zn", "16m", 0, 0.2447, 0.418]], "relaxed_in": "r²SCAN", "starting_structure": "a calculated one from the Alexandria database"}, "ground_state": {"method": "r²SCAN", "program": "dft", "energy_above_hull_meV_per_atom": 10, "magnetic_order": "none"}, "notes_on_the_results": {"notes": ["The plasma frequency is 5.11 eV along b, 5.11 along c and 4.25 along a, with a root mean square of 4.84. On their own k-mesh, these sums have 0.64 states per eV and atom at the Fermi level.", "The resistivity times λ is 12.6 × 10⁻¹⁶ Ω m² along b, 13.0 along c and 17.1 along a, with a harmonic mean of 14.0."]}, "run_times": {"this_property": ["r²SCAN single point with band energies, 15 runs (12 atoms, 147 k-points): from 7 s (bands at 50 k-points) to 2.1 min (bands at 1,448 k-points) on 16 vCPUs, summing to 13 min.", "BoltzTraP2, band interpolation and Boltzmann transport, 5 runs (12 atoms, 8 bands): from 5 s (50 irreducible k-points) to 38 s (2,116 irreducible k-points) on 4 vCPUs (AMD EPYC), summing to 69 s.", "BoltzTraP2, band interpolation and Boltzmann transport (12 atoms, 8 bands, 5,792 irreducible k-points): 1.7 min on 32 vCPUs (Intel Xeon).", "Together these used 4.5 vCPU-hours."]}}